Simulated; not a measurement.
{"formula": "MgAg6Zn8", "space_group": "R-3", "property": "orbital make-up of the electronic states", "method": {"name": "r²SCAN, with Löwdin's projections of the states", "program": "our DFT code", "known_error": "In our tests on 61 crystals, our DFT code and VASP agreed within 0.05 eV on a centre and 1 point on a share nine times in ten, but another choice of orbitals often changes a share by 10 to 60% of itself, and typically moves a centre by 0.1 eV, or by 0.3 for an early metal's d and 0.7 for a metal's p."}, "notes": ["Our DFT code projects the states on free atoms' orbitals, made orthogonal by Löwdin's method, and our own script averages over energy, so counts and shares are approximate.", "A shell's centre is the mean energy of the middle 80% of its filled states, over all its element's atoms, and its marks are the means around their 10% and 90% points. Its count includes its share of the bonds, so a formally empty shell has one too.", "In our tests against measurement (in arXiv:1505.05245 and arXiv:2007.11150), r²SCAN put the d states of Zn and Cd 1.6 to 3.2 eV too high.", "Energies are from the Fermi level, and states are counted down to −12 eV, or −17 for Zn 3d. A shell may have gaps between its marks, so its centre is a mean and needn't be a level. Weight in a distant band can pull a mark far out, and the centre too.", "Densities of states are of both spins, and are converged to about 5%, except beside narrow peaks and in dips. Those at the Fermi level are averaged over about 0.1 eV, so beside a steep edge they take in its tail."], "caution": "Some of these results are doubtful; see the notes after them.", "structure": {"cell": {"a": 7.329, "c": 16.048}, "sites": [["Mg", "3a", 0, 0, 0], ["Ag", "18f", 0.0249, 0.25, 0.6308], ["Zn", "6c", 0, 0, 0.2334], ["Zn", "18f", 0.0004, 0.3163, 0.1354]], "relaxed_in": "r²SCAN", "starting_structure": "a calculated one from the Alexandria database"}, "values": {"filled_shells": {"Ag 4d": {"electrons_per_atom": 9.9, "centre_eV": -5.14, "lower_mark_eV": -6.4, "upper_mark_eV": -4.0}, "Zn 3d": {"electrons_per_atom": 10.0, "centre_eV": -7.65, "lower_mark_eV": -8.2, "upper_mark_eV": -7.0}}, "states_at_the_fermi_level_per_eV_per_atom": 0.3, "mean_states_per_eV_per_atom_in_ranges_from_the_fermi_level": {"−1.5 to 0 eV": 0.29, "−0.3 to 0 eV": 0.32, "0 to 0.3 eV": 0.29, "0 to 1.5 eV": 0.25}, "shares_at_the_fermi_level_percent": {"Ag 4d": 5, "Zn 3d": 1, "the rest": 94}, "states_at_the_fermi_level_per_eV_per_atom_of_its_element": {"Ag 4d": 0.036, "Zn 3d": 0.005}}, "ground_state": {"method": "r²SCAN", "program": "our DFT code", "energy_above_hull_meV_per_atom": 92, "magnetic_order": "none"}, "notes_on_the_results": {"notes": ["Within 1.5 eV of the Fermi level the density of states, per eV and atom and averaged over about 0.1 eV, is highest (0.33) at −0.20 eV. Within 1.5 eV of the Fermi level it is lowest (0.17) at +0.60 eV.", "The rest of the states lies in shells that aren't named, such as most elements' outer s, or in no orbital, as between the atoms. At the Fermi level it is so large that the named shells are a poor description. Most metals' empty p shells aren't projected on, so their neighbours' counts and shares take in part of that weight."]}, "run_times": {"this_property": ["Our DFT code, r²SCAN single point with density of states (15 atoms, 6×6×6 k-mesh, 11×11×11 k-mesh for the density of states): 71 s on 16 vCPUs (Intel Xeon)."]}}